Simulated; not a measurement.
{"formula": "HgInVCl6", "space_group": "C2", "property": "refractive index and optical absorption", "method": {"name": "r²SCAN+U+rVV10 by independent particles, moved to HSE06's gap, without excitons, local fields, phonons or spin–orbit coupling", "program": "dft", "known_error": "We have no test on magnets, and in our tests on 54 other crystals with direct gaps over 1.2 eV, it missed the refractive index measured below the gap by 3% on average."}, "notes": ["HSE06 can hold up moments and open a false gap in a compound that is really a metal, as many with one d electron or a mixed valence are.", "The onsets share the error of HSE06's gap. In our tests on 44 magnetic insulators of 3d metals, HSE06 missed the measured gap, mostly an edge of absorption, by 0.7 eV on average, and was usually too wide.", "The remaining notes are on the crystal's structure and ground state.", "In our tests on five chlorides and bromides, the gap in r²SCAN with a U was up to 1.5 eV too narrow.", "r²SCAN+U+rVV10 can choose the wrong magnetic order, or give one to a crystal that really has none.", "With a U, an order of the d orbitals can distort a crystal far more than it really does."], "caution": "Some of these results are doubtful; see the notes after them.", "structure": {"cell": {"a": 6.295, "b": 10.856, "c": 8.347, "beta": 90.68}, "sites": [["Hg", "2a", 0, 0, 0], ["In", "2b", 0, 0.3317, 0.5], ["V", "2b", 0, 0.6671, 0.5], ["Cl", "4c", 0.1368, 0.5065, 0.6708], ["Cl", "4c", 0.1685, 0.8145, 0.6692], ["Cl", "4c", 0.1906, 0.1729, 0.6672]], "relaxed_in": "r²SCAN+U+rVV10 (U = 1 eV on V)", "starting_structure": "a calculated one from the Alexandria database"}, "values": {"refractive_index_at_long_wavelengths": 1.9, "electronic_permittivity": 3.61, "refractive_index_at_589_nm": 1.86, "refractive_index_at_589_nm_by_polarisation": {"at 23° from c": 1.81, "at 23° from a": 1.87, "at 5° from b": 1.89}, "birefringence_at_long_wavelengths": 0.113, "birefringence_at_589_nm": 0.075, "abbe_number": null, "onset_of_direct_absorption_at_1_per_μm_eV": 1.38, "onset_above_band_gap_eV": 0.05, "onset_of_direct_absorption_at_10_per_μm_eV": 1.45, "direct_absorption_at_589_nm_per_μm": 0, "efficiency_of_an_ideal_solar_cell_0.5_μm_thick_by_direct_absorption_percent": 15.9}, "ground_state": {"method": "r²SCAN+U+rVV10", "program": "dft", "energy_above_hull_meV_per_atom": 116, "magnetic_order": "antiferromagnetic", "kind_of_order_is_decided_in_this_method": false}, "notes_on_the_results": {"notes": ["Every transition is moved up by 0.71 eV, which makes the least direct gap 1.38 eV, as in HSE06. The band gap in HSE06 is 1.34 eV, and without phonons nothing is absorbed between the two.", "The transition across r²SCAN+U+rVV10's least direct gap is weak: its Kane energy 2|p|²/m is 0.05 eV, as a mean over polarisations. No transition at that point up to 3.0 eV higher has a mean Kane energy of 1 eV. But absorption is strong just above that gap, so the transition across the least direct gap doesn't describe the edge.", "The polarisations' onsets lie close together: their spread, from where one reaches 1 per μm to where all do, is 0.03 eV.", "Up to 8 eV, the mean ε₂, smoothed by 0.1 eV, has 6 peaks, of which the lowest in energy and the most prominent are 1.8 at 1.5 eV, 1.4 at 4.2 eV, 3.7 at 6.1 eV and 4.2 at 6.8 eV.", "The mean index rises by 0.1795 from 656 to 486 nm, for an Abbe number of 4.8, which doesn't count, since the crystal absorbs at or near those wavelengths.", "Sunlight (AM1.5G) offers 35.1 mA/cm² above the band gap of 1.34 eV, of which a film 500 nm thick on a mirror, with no reflection at its front, absorbs 16.9. With only the radiative loss of a perfect absorber with that gap, a film's efficiency would be 15.9%. That is as uncertain as the absorption near the edge.", "The shift exceeds the gap that it corrects, so the strength of the absorption near the edge is uncertain. Where that absorption is strong, the index is uncertain too, even at long wavelengths. In a magnet one shift for all transitions is crude, and those within an ion's own shell, which colour many such crystals, are missing. If p, d or f levels of Hg form a band edge, spin–orbit coupling mixes them, which can brighten a weak or forbidden transition, though not one that parity forbids.", "The remaining notes are on the crystal's structure and ground state.", "The crystal's relaxation began in space group P312 with 9 atoms in the primitive cell, and didn't keep that symmetry.", "The magnetic order is undecided, since the lowest states are too close to rank with confidence.", "The gap depends on the order: in r²SCAN+U+rVV10 and on the same k-points, another state, with a net moment of 2.0 μB per formula unit, has a gap that is 0.11 eV narrower."]}, "run_times": {"this_property": ["HSE06 single point with band energies (18 atoms, 12 k-points, bands at 6 k-points, spin-polarised): 64 s on 32 vCPUs (Intel Xeon).", "r²SCAN+U+rVV10 single point with independent-particle optics (18 atoms, 90 k-points, 197 bands, k·p interpolation between the k-points, spin-polarised): 6.9 min on 16 vCPUs (Intel Xeon).", "r²SCAN+U+rVV10 single point with independent-particle optics (18 atoms, 90 k-points, 1 k-point for the optics, 40 empty bands, spin-polarised): 3.5 min on 16 vCPUs (Intel Xeon).", "Together these used 3.3 vCPU-hours."]}}